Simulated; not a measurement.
{"formula": "MnGa2SbO8", "space_group": "Cmmm", "property": "magnetic moments under pressure", "method": {"name": "r²SCAN+U (U = 1.7 eV on Mn), from cells of slightly less and more volume with the shape and atoms relaxed, at 0 K", "program": "dft", "known_error": "In our tests of r²SCAN on three strongly magnetic metals, the net moment's fall with pressure was within 12% of the measured one in two of them, but three times too small in YFe₂, and in 29 crystals whose d ln m/d ln V was 1 or more, another meta-GGA found no magnetic order in half, and typically differed by a factor of two in the rest."}, "notes": ["The values leave out spin–orbit coupling.", "The remaining notes are on the crystal's structure and ground state.", "r²SCAN+U can choose the wrong magnetic order, or give one to a crystal that really has none."], "caution": "The crystal's structure or ground state is in some doubt; see the notes after the results.", "values": {"log_moment_slope_with_log_volume": 0.95, "hydrostatic_bulk_modulus_GPa": 205}, "structure": {"cell": {"a": 6.35, "b": 6.465, "c": 5.993}, "sites": [["Mn", "2a", 0, 0, 0], ["Ga", "4l", 0, 0.5, 0.2489], ["Sb", "2d", 0, 0, 0.5], ["O", "4g", 0.2963, 0, 0], ["O", "4h", 0.3068, 0, 0.5], ["O", "8n", 0, 0.1932, 0.2391]], "relaxed_in": "r²SCAN+U (U = 1.7 eV on Mn)", "starting_structure": "a calculated one from the Alexandria database"}, "ground_state": {"method": "r²SCAN+U", "program": "dft", "energy_above_hull_meV_per_atom": 88, "magnetic_order": "ferromagnetic", "kind_of_order_is_decided_in_this_method": false}, "notes_on_the_results": {"notes": ["With 2% less and more volume (steps of 0.02 in ln V), and the shape and atoms relaxed, in the same magnetic order, the pressure changes by +4.33 and −3.88 GPa, which is a bulk modulus of 205 GPa. Each 1% of volume changes a by 0.33%, b by 0.47% and c by 0.19%.", "The integral of the spin density's size, which is 0.34 μB per atom, changes by −1.88% when squeezed and by +1.91% when stretched, so d ln m/d ln V is 0.95. The net moment doesn't change.", "The remaining notes are on the crystal's structure and ground state.", "The magnetic order is undecided, since the lowest states are too close to rank with confidence.", "The crystal comes out as a metal with its U, which suits insulators: a U favours moments, and an order of charges or orbitals that would open a gap can be missed."]}, "run_times": {"this_property": ["r²SCAN+U relaxation in a fixed cell, 6 runs (12 atoms, 720 k-points, spin-polarised): from 20 s (3 steps) to 38 s (4 steps) on 16 vCPUs (AMD EPYC), summing to 3.0 min."]}}